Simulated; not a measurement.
{"formula": "Pr2Sn2O7", "space_group": "Fd-3m", "property": "electronic permittivity and Born charges", "method": {"name": "HSE06 perturbation theory, with the ions held, on the structure from r²SCAN", "program": "our DFT code", "known_error": "In our tests of HSE06 on 19 crystals without moments, the electronic permittivity was typically 2% from the measured one, and at worst 35% too low, but no tested crystal had 4f in the core."}, "notes": ["The indices and the reflectance, at normal incidence, hold well below the gap and above the vibrations, and the polarisability is by Clausius and Mossotti's relation.", "Tensors have x along a and y in the plane of a and b, and a Born tensor is that of the atom at its site's listed position, with a row for each direction of the field. An element's sites are numbered in the structure's order.", "The structure's stability wasn't tested in HSE06.", "The values leave out spin–orbit coupling.", "The remaining notes are on the crystal's structure and ground state.", "Pr is calculated as trivalent, with its 4f electrons held in the core, so their moment and levels are left out. Its PAW file is pslibrary's, regenerated with an added f projector that was set by agreement with VASP.", "Pr's filled 4f level can really lie above the anions' bands, and narrow the gap greatly.", "The gap in r²SCAN is usually too narrow, unless a real 4f level lies inside it.", "The ground state's values with spin–orbit coupling are our DFT code's without it, plus the changes that VASP finds in r²SCAN, since our DFT code can't add it with our PAW files that hold 4f electrons in the core."], "structure": {"origin_choice": 2, "cell": {"a": 10.671}, "sites": [["Pr", "16c", 0, 0, 0], ["Sn", "16d", 0.5, 0.5, 0.5], ["O", "8a", 0.125, 0.125, 0.125], ["O", "48f", 0.4187, 0.125, 0.125]], "relaxed_in": "r²SCAN", "starting_structure": "a calculated one from the Materials Project"}, "values": {"electronic_permittivity": 3.98, "refractive_index": 1.99, "principal_refractive_indices": [1.995, 1.995, 1.995], "birefringence": 0.0, "reflectance_below_the_gap": 0.11, "electronic_polarisability_Å3_per_formula_unit": 18.1, "electronic_permittivity_tensor": [[3.98, 0, 0], [0, 3.98, 0], [0, 0, 3.98]], "born_charges_e": [{"site": "Pr", "mean": 4.08, "tensor": [[4.08, 0.15, 0.15], [0.15, 4.08, 0.15], [0.15, 0.15, 4.08]]}, {"site": "Sn", "mean": 4.24, "tensor": [[4.24, -0.21, -0.21], [-0.21, 4.24, -0.21], [-0.21, -0.21, 4.24]]}, {"site": "O1", "mean": -2.78}, {"site": "O2", "mean": -2.31, "tensor": [[-2.21, 0, 0], [0, -2.36, -0.35], [0, -0.35, -2.36]]}]}, "ground_state": {"method": "r²SCAN", "program": "our DFT code", "energy_above_hull_meV_per_atom": 0, "magnetic_order_without_4f_moments": "none"}, "run_times": {"this_property": ["Our DFT code, HSE06 single point (22 atoms, 2×2×2 k-mesh): 24 s on 16 vCPUs (AMD EPYC).", "Our DFT code, HSE06 DFPT permittivity and Born charges with their ground state (22 atoms, 2×2×2 k-mesh, 4×4×4 k-mesh for the field's response in a reduced basis, 2×2×2 k-mesh for the exact exchange in that response): 13 min on 16 vCPUs (AMD EPYC).", "Together these used 3.7 vCPU-hours."]}}